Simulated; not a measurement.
{"formula": "Li2W2O7", "space_group": "P-1", "property": "point defect", "of": {"defect": "N on O's site", "site": ["O", "2i", 0.0497, 0.1063, 0.6323]}, "method": {"name": "HSE06 supercell at one k-point, with the atoms held where r²SCAN left them after a search in PBEsol, and corrected for its size", "program": "VASP 6.6.1, with our DFT code for the band gap and the permittivities, and pydefect 0.10.1 for the correction"}, "notes": ["Only the nearest neighbours are listed, so longer bonds may be left out.", "The remaining notes are on the crystal's structure and ground state.", "In a wide-gap oxide of Ti, V, Nb, Ta, Mo or W, the gap in r²SCAN is typically 0 to 15% below the measured edge of absorption, by our tests."], "caution": "Some of these results are doubtful; see the notes after them.", "values": {"host_band_gap_eV": 5.11, "stable_charges": [3, 2, 1, 0, -1], "transition_levels": [{"charges": "+3/+2", "above_valence_band_eV": 0.62, "below_conduction_band_eV": 4.5}, {"charges": "+2/+1", "above_valence_band_eV": 1.34, "below_conduction_band_eV": 3.77}, {"charges": "+1/0", "above_valence_band_eV": 1.74, "below_conduction_band_eV": 3.37}, {"charges": "0/-1", "above_valence_band_eV": 2.31, "below_conduction_band_eV": 2.8}]}, "structure": {"cell": {"a": 5.06, "b": 7.049, "c": 8.33, "alpha": 69.66, "beta": 77.44, "gamma": 84.82}, "sites": [["Li", "2i", 0.3093, 0.2394, 0.4046], ["Li", "2i", 0.1409, 0.5024, 0.7666], ["W", "2i", 0.1873, 0.9507, 0.8354], ["W", "2i", 0.3017, 0.7466, 0.3221], ["O", "2i", 0.0497, 0.1063, 0.6323], ["O", "2i", 0.0799, 0.7118, 0.8679], ["O", "2i", 0.1801, 0.9144, 0.0749], ["O", "2i", 0.1789, 0.5217, 0.3201], ["O", "2i", 0.3553, 0.6868, 0.5362], ["O", "2i", 0.3529, 0.2522, 0.7999], ["O", "2i", 0.4607, 0.0623, 0.266]], "relaxed_in": "r²SCAN", "starting_structure": "a calculated one from the Materials Project"}, "ground_state": {"method": "r²SCAN", "program": "our DFT code", "energy_above_hull_meV_per_atom": 0, "magnetic_order": "none"}, "notes_on_the_results": {"notes": ["Charges from +3 to −1 were calculated, in a supercell of 88 atoms whose images lie 9.6 Å apart. There, at one mean-value k-point, away from Γ, VASP relaxed 18 defect structures with PBEsol, and then, with r²SCAN, the best at each charge that the defect held. A relaxation stops, often at its first step in the second functional, once it is predicted to gain under 4 meV more in the first or 8 meV in the second, and that gain is counted. One that runs out of steps may have up to 50 meV left. The size correction (after Kumagai and Oba) uses a static permittivity of 5.9 to 11.6 by axis. Of three sites it is on the one that is lowest at a charge of −1, by 0.29 and 0.54 eV in PBEsol. Its other charges were started only there, and on another site its levels may differ. Of the seven sites that O has, only three were calculated.", "VASP then ran HSE06 on five of the defect's structures and on the perfect cell, with the atoms held. Those are the states that were stable in r²SCAN or might become so, and the hybrid hasn't tested any other charge. The valence-band top is the perfect cell's highest level, moved by r²SCAN's step from its k-point to the true top, and the gap of 5.1 eV is HSE06's by our DFT code. These values leave out spin–orbit coupling, which narrows the ground state's gap by 0.03 eV.", "As the Fermi level rises through the gap, the defect's charge goes from +3 to +2, then +1, then 0, then −1. (+3/+2) lies 0.62 eV above the valence-band top and 4.50 eV below the conduction-band bottom. (+2/+1) lies 1.34 eV above the valence-band top and 3.77 eV below the conduction-band bottom. (+1/0) lies 1.74 eV above the valence-band top and 3.37 eV below the conduction-band bottom. (0/−1) lies 2.31 eV above the valence-band top and 2.80 eV below the conduction-band bottom.", "Counting from the valence-band top, the study from r²SCAN's energies, in the same gap, has (+3/+2) at 0.58 eV; (+2/+1) at 1.32 eV; (+1/0) at 1.56 eV; (0/−1) at 2.34 eV.", "At a charge of −1, it has 2 W at 1.85 to 1.95 Å and 1 Li at 2.04 Å, where O had 2 W at 1.91 to 2.01 Å and 1 Li at 2.03 Å. At a charge of 0, with one unpaired electron and 61% of the atoms' spin on one N, it has 2 W at 1.97 to 2.06 Å and 1 Li at 2.08 Å, where O had 2 W at 1.91 to 2.01 Å and 1 Li at 2.03 Å. At a charge of +1, it has 1 O at 1.52 Å, 1 W at 1.96 Å and 1 Li at 2.16 Å, where O had 2 W at 1.91 to 2.01 Å and 1 Li at 2.03 Å (of which 1 W is now 2.22 Å away), and lies 0.5 Å off the site, and one O atom has moved 0.9 Å towards the defect's site. At a charge of +2, with one unpaired electron and 59% of the atoms' spin on one N, it has 1 O at 1.36 Å and 1 W at 2.04 Å, where O had 2 W at 1.91 to 2.01 Å and 1 Li at 2.03 Å (of which 1 Li is now 2.64 Å away and 1 W is now 2.27 Å away), and lies 0.7 Å off the site, and 2 Li atoms have moved 0.8 to 1.0 Å off their sites. At a charge of +3, it has 1 O at 1.26 Å and 1 W at 2.09 Å, where O had 2 W at 1.91 to 2.01 Å and 1 Li at 2.03 Å (of which 1 Li is now 3.50 Å away and 1 W is now 2.26 Å away), and lies 0.8 Å off the site, and one Li atom has moved 1.4 Å away from the defect's site.", "At a charge of +3, HSE06 leaves a force of 1.9 eV/Å, net of any in the perfect cell, on an atom, so that state might gain up to some tenths of an eV by relaxing.", "In the study in r²SCAN, the last hole at a charge of +3 is bound hardly more deeply, if at all, than one that traps itself in the perfect crystal, which gains 0.91 eV with its self-interaction avoided. So it may belong or pass to the host, and that charge may not be stable. In such a compound of W, HSE06's gap may be too wide as well as too narrow, and the levels' depths err with it.", "The remaining notes are on the crystal's structure and ground state.", "The crystal's relaxation moved far from the starting structure."], "on_the_method": {"known_error": "Only two deep acceptors' levels were checked, which were 0.06 and 0.13 eV deeper than measured."}}, "run_times": {"this_property": ["Our DFT code, r²SCAN single point (22 atoms, 45 k-points): 18 s on 4 vCPUs (AMD EPYC).", "Our DFT code, HSE06 single point with band energies (22 atoms, 24 k-points, bands at 4 k-points): 87 s on 16 vCPUs (AMD EPYC).", "Our DFT code, r²SCAN single point with band energies (22 atoms, 72 k-points, bands at 4 k-points): 10 s on 16 vCPUs (AMD EPYC).", "Our DFT code, r²SCAN DFPT Γ-point phonons, permittivity and Born charges with their ground state (22 atoms, 45 k-points, further k-points of its own for the field's response): 45 s on 16 vCPUs (AMD EPYC).", "pydefect, finite-size charge corrections, 23 runs: 2 to 4 s each on 4 vCPUs, summing to 64 s.", "Its runs, timed or not, include those on the perfect crystal, and the semilocal search for the defect's structures."]}}